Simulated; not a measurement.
{"formula": "Pr3Sb5O12", "space_group": "I-43m", "property": "effective masses", "method": {"name": "r²SCAN without spin–orbit coupling or phonons, as the bare bands' conductivity masses, averaged over each edge's carriers at 300 K", "program": "Our DFT code and BoltzTraP2 26.3.1"}, "notes": ["The distance to the next band is the least at one k-point, among the states within 0.1 eV of the edge.", "Spin–orbit coupling on its heavy atoms can change the masses markedly.", "Real 4f levels, which are left out, can lie within the gap, and then take the place of a band edge.", "Coordinates of k are in the reciprocal axes of the conventional cell.", "The remaining notes are on the crystal's structure and ground state.", "Pr is calculated as trivalent, with its 4f electrons held in the core, so their moment and levels are left out. Its PAW file is pslibrary's, regenerated with an added f projector that was set by agreement with VASP.", "Pr's filled 4f level can really lie above the anions' bands, and narrow the gap greatly.", "The gap in r²SCAN is usually too narrow, unless a real 4f level lies inside it.", "The ground state's values with spin–orbit coupling are our DFT code's without it, plus the changes that VASP finds in r²SCAN, since our DFT code can't add it with our PAW files that hold 4f electrons in the core."], "caution": "Some of these results are doubtful; see the notes after them.", "structure": {"cell": {"a": 11.112}, "sites": [["Pr", "12d", 0.25, 0.5, 0], ["Sb", "8c", 0.2476, 0.2476, 0.2476], ["Sb", "12e", 0.2797, 0, 0], ["O", "24g", 0.0971, 0.0971, 0.3897], ["O", "24g", 0.138, 0.138, 0.6671]], "relaxed_in": "r²SCAN", "starting_structure": "a measured one from the Crystallography Open Database"}, "values": {"electron_mass_mₑ": 4.8, "electron_density_of_states_mass_mₑ": 14, "effective_density_of_conduction_states_at_300_K_per_cm3": 1.3e+21, "conduction_bottom_at": "N", "distance_to_the_next_conduction_band_eV": 0.0, "hole_mass_mₑ": 6.0, "hole_density_of_states_mass_mₑ": 11, "effective_density_of_valence_states_at_300_K_per_cm3": 9.3e+20, "valence_top_at": "near k = (0.27, 0.27, 0.27)", "distance_to_the_next_valence_band_eV": 0.0}, "ground_state": {"method": "r²SCAN", "program": "our DFT code", "energy_above_hull_meV_per_atom": 0, "magnetic_order_without_4f_moments": "none"}, "notes_on_the_results": {"notes": ["The valence band comes within 0.02 eV of its top at N too."], "on_the_method": {"known_error": "We have no test on bands as narrow as its electrons' and holes', whose masses depend strongly on the functional, and whose real carriers often hop as small polarons."}}, "run_times": {"this_property": ["Our DFT code, r²SCAN single point with band energies, 6 runs (40 atoms, 3×3×3 k-mesh): from 15 s (bands at 5 k-points) to 4.2 min (bands at 320 k-points) on 16 vCPUs (AMD EPYC), summing to 12 min.", "Our DFT code, r²SCAN single point with band energies (40 atoms, 3×3×3 k-mesh, bands at 2 k-points): 29 s on 4 vCPUs (AMD EPYC).", "BoltzTraP2, band interpolation and Boltzmann transport (40 atoms, 12 bands, 208 irreducible k-points): 7 s on 4 vCPUs (Intel Xeon).", "Together these used 3.2 vCPU-hours."]}}